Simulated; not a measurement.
{"formula": "BaIrO3", "space_group": "R-3m", "property": "Mössbauer parameters", "of": {"nucleus": "193Ir"}, "method": {"name": "r²SCAN", "program": "dft", "known_error": "These runs use the DFT code's usual PAW data, as the ground state did."}, "notes": ["The hyperfine field rests on the calculated magnetic order, leaves out its orbital and dipolar parts, which can be as large, and isn't given as a value. It has hardly been tested at this nucleus, and may be several times off.", "Spin–orbit coupling is left out, which can move the gradients at and beside Ir. In our tests it moved some heavy elements' by next to nothing, and Bi's in Bi₂Se₃ by over half.", "The gradients are those of the magnetic state, whose order, uneven filling of the orbitals or slight distortion can give a site a gradient or an asymmetry that the structure's symmetry forbids.", "The gradient at Ir depends on how its open d shell is filled, which spin–orbit coupling, left out here, can change. In our tests on four salts of Fe with nearly degenerate d orbitals, the splittings were mostly 1.6 to 3 times too large.", "The remaining notes are on the crystal's structure and ground state.", "Without a U, r²SCAN can turn an insulating oxide or halide with moments into a metal.", "r²SCAN can give a metal moments that are too large, or that the real one lacks, and can choose the wrong order."], "caution": "The crystal's structure or ground state is in some doubt; see the notes after the results.", "structure": {"cell": {"a": 5.782, "c": 21.794}, "sites": [["Ba", "3a", 0, 0, 0], ["Ba", "6c", 0, 0, 0.22], ["Ir", "3b", 0, 0, 0.5], ["Ir", "6c", 0, 0, 0.3846], ["O", "9e", 0.5, 0, 0], ["O", "18h", 0.1582, 0.8418, 0.5583]], "relaxed_in": "r²SCAN", "starting_structure": "a calculated one from the Alexandria database"}, "values": {"sites": {"Ir1": {"isomer_shift_mm_per_s": -0.9, "quadrupole_splitting_mm_per_s": 5.38, "Vzz_1e21_V_per_m2": 34.9, "asymmetry": 0, "Vzz_axis": "along c", "contact_hyperfine_field_T": null}, "Ir2": {"isomer_shift_mm_per_s": -1.14, "quadrupole_splitting_mm_per_s": 2.84, "Vzz_1e21_V_per_m2": 18.4, "asymmetry": 0, "Vzz_axis": "along c", "contact_hyperfine_field_T": null}}, "mean_isomer_shift_mm_per_s": -1.06}, "ground_state": {"method": "r²SCAN", "program": "dft", "energy_above_hull_meV_per_atom": 17, "magnetic_order": "antiferromagnetic", "kind_of_order_is_decided_in_this_method": false}, "notes_on_the_results": {"notes": ["The parameters are for atoms at rest. Velocities are for the γ ray of 73 keV. The splitting has the sign of eQVzz, for the ground level's tabulated quadrupole moment Q of +751 mb (Stone, IAEA, INDC(NDS)-0833, 2021). A site's number counts its element's sites in the structure's order.", "At Ir1 the calculation gives a contact hyperfine field of zero.", "At Ir2 the calculation gives a contact hyperfine field of size 16.9 T.", "By Löwdin's projections in the DFT code, Ir1's d orbitals hold 7.12 electrons, and dxy + dx²−y² − (dxz + dyz)/2 − dz² is +0.55, with z along the axis of Vzz; Ir2's d orbitals hold 7.04 electrons, and dxy + dx²−y² − (dxz + dyz)/2 − dz² is +0.22, with z along the axis of Vzz. These counts move charge from anions to cations, so they compare only between sites with like neighbours, and to about 0.03 electron. A positive imbalance makes Vzz more positive, but uneven p orbitals, which aren't counted, often outweigh it.", "The isomer shift is against Ir metal, from the density at the nucleus by a straight line that is fitted to the measured shifts of 7 sites. So few sites make the known error itself unsure, and five of them are complex ions, which we calculated in salts of our own choice.", "The remaining notes are on the crystal's structure and ground state.", "The crystal lies 17 meV per atom above another structure of this formula, one from our own calculations in space group Pnma.", "Another structure of this formula, a measured one (COD 4124001) in space group C2/m, lies 6 meV per atom below the crystal.", "The magnetic order is undecided, since the lowest states are too close to rank with confidence.", "The Ir ions lie on a symmetry axis and, by a rough count from the net moment, may have their d level partly filled. Uniform strains that split it led to no clearly lower state, but no run started from a Jahn–Teller distortion that alternates from ion to ion. So r²SCAN could have missed a gap that needs such a distortion, or an order of the orbitals or charges."]}, "run_times": {"this_property": ["r²SCAN single point with electric field gradients (30 atoms, 338 k-points, spin-polarised): 87 s on 16 vCPUs (Intel Xeon).", "r²SCAN single point with electric field gradients on a coarser k-mesh as a check (30 atoms, 144 k-points, spin-polarised): 3.2 min on 4 vCPUs (Intel Xeon).", "r²SCAN single point (30 atoms, 392 k-points, spin-polarised): 93 s on 16 vCPUs (AMD EPYC).", "Together these used 61 vCPU-minutes."]}}